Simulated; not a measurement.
{"formula": "TiCoIr6", "space_group": "P4/mmm", "property": "orbital make-up of the electronic states", "method": {"name": "r²SCAN, with Löwdin's projections of the states", "program": "our DFT code", "known_error": "In our tests on 61 crystals, our DFT code and VASP agreed within 0.05 eV on a centre and 1 point on a share nine times in ten, but another choice of orbitals often changes a share by 10 to 60% of itself, and typically moves a centre by 0.1 eV, or by 0.3 for an early metal's d and 0.7 for a metal's p."}, "notes": ["Our DFT code projects the states on free atoms' orbitals, made orthogonal by Löwdin's method, and our own script averages over energy, so counts and shares are approximate.", "A shell's centre is the mean energy of the middle 80% of its filled states, over all its element's atoms, and its marks are the means around their 10% and 90% points. Its count includes its share of the bonds, so a formally empty shell has one too.", "Energies are from the Fermi level, and states are counted down to −12 eV, or −17 for Ti 3d. A shell may have gaps between its marks, so its centre is a mean and needn't be a level. Weight in a distant band can pull a mark far out, and the centre too.", "Densities of states are of both spins, and are converged to about 5%, except beside narrow peaks and in dips. Those at the Fermi level are averaged over about 0.1 eV, so beside a steep edge they take in its tail.", "The rest of the states lies in shells that aren't named, such as most elements' outer s, or in no orbital, as between the atoms. Most metals' empty p shells aren't projected on, so their neighbours' counts and shares take in part of that weight.", "These states are calculated without spin–orbit coupling, which would split Ir 5d.", "The remaining notes are on the crystal's structure and ground state.", "r²SCAN puts the magnetic metals Cr, Fe and Co too low in energy beside many of their compounds, so one that has been made can seem unstable, most of all where that element is among its competing phases.", "r²SCAN can give a metal moments that are too large, or that the real one lacks, and can choose the wrong order."], "structure": {"cell": {"a": 5.401, "c": 3.825}, "sites": [["Ti", "1a", 0, 0, 0], ["Co", "1c", 0.5, 0.5, 0], ["Ir", "2f", 0, 0.5, 0], ["Ir", "4k", 0.2547, 0.2547, 0.5]], "relaxed_in": "r²SCAN", "starting_structure": "a calculated one from the Alexandria database"}, "values": {"filled_shells": {"Ti 3d": {"electrons_per_atom": 2.9, "centre_eV": -2.69, "lower_mark_eV": -6.0, "upper_mark_eV": -0.5}, "Co 3d": {"electrons_per_atom": 7.6, "centre_eV": -3.05, "lower_mark_eV": -5.5, "upper_mark_eV": -0.8}, "Ir 5d": {"electrons_per_atom": 7.9, "centre_eV": -3.5, "lower_mark_eV": -6.2, "upper_mark_eV": -0.8}}, "states_at_the_fermi_level_per_eV_per_atom": 0.76, "mean_states_per_eV_per_atom_in_ranges_from_the_fermi_level": {"−1.5 to 0 eV": 1.08, "−0.3 to 0 eV": 0.88, "0 to 0.3 eV": 0.79, "0 to 1.5 eV": 0.77}, "shares_at_the_fermi_level_percent": {"Ir 5d": 66, "Co 3d": 19, "Ti 3d": 7, "the rest": 8}, "states_at_the_fermi_level_per_eV_per_atom_of_its_element": {"Ti 3d": 0.43, "Co 3d": 1.17, "Ir 5d": 0.67}}, "ground_state": {"method": "r²SCAN", "program": "our DFT code", "energy_above_hull_meV_per_atom": 53, "magnetic_order": "antiferromagnetic"}, "notes_on_the_results": {"notes": ["Within 1.5 eV of the Fermi level the density of states, per eV and atom and averaged over about 0.1 eV, is highest (1.30) at −1.20 eV. Within 1.5 eV of the Fermi level it is lowest (0.62) at the upper end of that range."]}, "run_times": {"this_property": ["Our DFT code, r²SCAN single point with density of states (16 atoms, 7×7×7 k-mesh, 12×12×12 k-mesh for the density of states, spin-polarised): 72 s on 16 vCPUs (Intel Xeon)."]}}